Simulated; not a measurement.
{"formula": "Na3H5Se4O16", "space_group": "P-1", "property": "refractive index and optical absorption", "method": {"name": "r²SCAN by independent particles, moved to HSE06's gap, without excitons, local fields, phonons or spin–orbit coupling", "program": "dft", "known_error": "In our tests on 54 crystals with direct gaps over 1.2 eV, it missed the refractive index measured below the gap by 3% on average, while Abbe numbers were about a quarter too high, and absorption near the edge was often only half the measured."}, "notes": ["The remaining notes are on the crystal's structure and ground state.", "The gap in r²SCAN is typically 20 to 30% too narrow, by our tests."], "values": {"refractive_index_at_long_wavelengths": 1.61, "electronic_permittivity": 2.59, "refractive_index_at_589_nm": 1.62, "refractive_index_at_589_nm_by_polarisation": {"at 49° from a": 1.6, "at 41° from a": 1.62, "at 53° from c": 1.65}, "birefringence_at_long_wavelengths": 0.051, "birefringence_at_589_nm": 0.052, "abbe_number": 56, "onset_of_direct_absorption_at_1_per_μm_eV": 6.44, "onset_above_band_gap_eV": 0.55, "onset_of_direct_absorption_at_10_per_μm_eV": 6.98, "direct_absorption_at_589_nm_per_μm": 0, "efficiency_of_an_ideal_solar_cell_0.5_μm_thick_by_direct_absorption_percent": 0.0}, "structure": {"cell": {"a": 5.839, "b": 7.257, "c": 8.929, "alpha": 105.02, "beta": 91.78, "gamma": 105.64}, "sites": [["Na", "1a", 0, 0, 0], ["Na", "2i", 0.1947, 0.3717, 0.4194], ["H", "1d", 0.5, 0, 0], ["H", "2i", 0.1469, 0.3878, 0.884], ["H", "2i", 0.4075, 0.1245, 0.6387], ["Se", "2i", 0.2073, 0.8581, 0.3418], ["Se", "2i", 0.3318, 0.6735, 0.8251], ["O", "2i", 0.0298, 0.8309, 0.188], ["O", "2i", 0.108, 0.7593, 0.8018], ["O", "2i", 0.1187, 0.6772, 0.4208], ["O", "2i", 0.2583, 0.0791, 0.4644], ["O", "2i", 0.2614, 0.5206, 0.9439], ["O", "2i", 0.4231, 0.5595, 0.6686], ["O", "2i", 0.4388, 0.1431, 0.0674], ["O", "2i", 0.4745, 0.8473, 0.2687]], "relaxed_in": "r²SCAN", "starting_structure": "a measured one from the Crystallography Open Database"}, "ground_state": {"method": "r²SCAN", "program": "dft", "energy_above_hull_meV_per_atom": 1, "magnetic_order": "none"}, "notes_on_the_results": {"notes": ["Every transition is moved up by 1.34 eV, which makes the least direct gap 5.89 eV, as in HSE06. That is also its band gap.", "The transition across r²SCAN's least direct gap, at Γ, is weak: its Kane energy 2|p|²/m is 0.09 eV, as a mean over polarisations. The first transition at that point whose mean Kane energy is 1 eV or more lies 0.83 eV higher.", "Direct absorption that is under 1 per μm, but can still matter in a thick piece, begins at the least direct gap of 5.89 eV.", "Some polarisation reaches 1 per μm at 6.26 eV, and at 6.59 eV all of them do, a spread of 0.33 eV. The first polarisation lies at 29° from a and the last at 50° from b, 88° apart.", "Up to 13 eV, the mean ε₂, smoothed, has peaks of 2.0 at 8.2 eV, 3.4 at 10.0 eV, 3.1 at 11.0 eV and 2.7 at 12.2 eV.", "The onsets share the error of HSE06's gap. In our tests on crystals other than halides to which it gave 4 to 6 eV, HSE06 missed 14 measured band gaps by 0.4 eV on average, nearly always too narrow, and 28 edges of absorption by as much, either way."]}, "run_times": {"this_property": ["HSE06 single point with band energies (28 atoms, 18 k-points, bands at 7 k-points): 30 s on 16 vCPUs (AMD EPYC).", "r²SCAN single point with independent-particle optics, 2 runs (28 atoms, 60 k-points): 16 s (1 k-point for the optics, 51 empty bands) and 4.4 min (78 empty bands) on 16 vCPUs (AMD EPYC).", "Together these used 83 vCPU-minutes."]}}